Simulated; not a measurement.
{"formula": "Ba2TmCu4O8", "space_group": "Cmmm", "property": "orbital make-up of the electronic states", "method": {"name": "r²SCAN, with Löwdin's projections of the states", "program": "our DFT code", "known_error": "In our tests on 61 crystals, our DFT code and VASP agreed within 0.05 eV on a centre and 1 point on a share nine times in ten, but another choice of orbitals often changes a share by 10 to 60% of itself, and typically moves a centre by 0.1 eV, or by 0.3 for an early metal's d and 0.7 for a metal's p."}, "notes": ["Our DFT code projects the states on free atoms' orbitals, made orthogonal by Löwdin's method, and our own script averages over energy, so counts and shares are approximate.", "A shell's centre is the mean energy of the middle 80% of its filled states, over all its element's atoms, and its marks are the means around their 10% and 90% points. Its count includes its share of the bonds, so a formally empty shell has one too.", "What a shell has below the lowest energy that is counted, as in the 2s bands of N, O and F, is left out, so its count can be short.", "Energies are from the Fermi level, and states are counted down to −12 eV, or −17 for Ba 5p. A shell may have gaps between its marks, so its centre is a mean and needn't be a level. Weight in a distant band can pull a mark far out, and the centre too.", "Densities of states are of both spins, and are converged to about 5%, except beside narrow peaks and in dips. Those at the Fermi level are averaged over about 0.1 eV, so beside a steep edge they take in its tail.", "The rest of the states lies in shells that aren't named, such as most elements' outer s, or in no orbital, as between the atoms. Most metals' empty p shells aren't projected on, so their neighbours' counts and shares take in part of that weight.", "The empty d shell of Ba is projected on for the shares, and not for the counts.", "The d shells of Ba and Tm are wide enough to take in part of the neighbours' states, so their weight in the filled states and at the Fermi level can be too high.", "These states are calculated without spin–orbit coupling, which would split Ba 5p.", "The remaining notes are on the crystal's structure and ground state.", "Tm is calculated as trivalent, with its 4f electrons held in the core, so their moment and levels are left out. Its PAW file is pslibrary's, regenerated with an added f projector that was set by agreement with VASP.", "Without a U, r²SCAN can turn an insulating oxide or halide with moments into a metal.", "r²SCAN can give a metal moments that are too large, or that the real one lacks, and can choose the wrong order."], "values": {"filled_shells": {"Ba 5p": {"electrons_per_atom": 5.9, "centre_eV": -11.4, "lower_mark_eV": -11.7, "upper_mark_eV": -10.0}, "Tm 5d": {"electrons_per_atom": 1.2, "centre_eV": -3.93, "lower_mark_eV": -6.2, "upper_mark_eV": -1.7}, "Cu 3d": {"electrons_per_atom": 9.2, "centre_eV": -2.88, "lower_mark_eV": -5.2, "upper_mark_eV": -1.1}, "O 2p": {"electrons_per_atom": 5.1, "centre_eV": -3.23, "lower_mark_eV": -5.9, "upper_mark_eV": -1.0}}, "states_at_the_fermi_level_per_eV_per_atom": 0.15, "mean_states_per_eV_per_atom_in_ranges_from_the_fermi_level": {"−1.5 to 0 eV": 0.74, "−0.3 to 0 eV": 0.2, "0 to 0.3 eV": 0.13, "0 to 1.5 eV": 0.18}, "shares_at_the_fermi_level_percent": {"O 2p": 47, "Cu 3d": 44, "Ba 5d": 1, "the rest": 8}, "states_at_the_fermi_level_per_eV_per_atom_of_its_element": {"Ba 5d": 0.012, "Tm 5d": 0.005, "Cu 3d": 0.25, "O 2p": 0.13}}, "structure": {"cell": {"a": 3.842, "b": 27.056, "c": 3.832}, "sites": [["Ba", "4i", 0, 0.1346, 0], ["Tm", "2a", 0, 0, 0], ["Cu", "4j", 0, 0.2873, 0.5], ["Cu", "4j", 0, 0.4404, 0.5], ["O", "4i", 0, 0.4488, 0], ["O", "4j", 0, 0.0511, 0.5], ["O", "4j", 0, 0.2181, 0.5], ["O", "4j", 0, 0.3546, 0.5]], "relaxed_in": "r²SCAN", "starting_structure": "a calculated one from the Materials Project"}, "ground_state": {"method": "r²SCAN", "program": "our DFT code", "energy_above_hull_meV_per_atom": 0, "magnetic_order_without_4f_moments": "antiferromagnetic"}, "notes_on_the_results": {"notes": ["Within 1.5 eV of the Fermi level the density of states, per eV and atom and averaged over about 0.1 eV, is highest (1.53) at −1.35 eV. Within 1.5 eV of the Fermi level it is lowest (0.11) at +0.40 eV."]}, "run_times": {"this_property": ["Our DFT code, r²SCAN single point with density of states, 2 runs (30 atoms, 147 k-points, 720-point k-mesh for the density of states, spin-polarised): 2.6 to 4.5 min each on 16 vCPUs.", "Of these, the runs added for the analysis of the shells used 42 vCPU-minutes.", "Of these, the runs added for the analysis of the Fermi level used 73 vCPU-minutes."]}}